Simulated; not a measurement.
{"formula": "NaBaYWO6", "space_group": "F-43m", "property": "Bader charges", "method": {"name": "r²SCAN, with Bader's analysis of the density", "program": "our DFT code", "known_error": "In our tests on over 100 crystals, our DFT code's and VASP's mean charges of an element differed by 0.01 e in the median, and by about 0.3 e at most, in perchlorates, where our DFT code's match a calculation with all the electrons."}, "notes": ["A Bader charge is not an oxidation state: in a salt it's usually smaller, and in an alloy it also counts how the atoms share the space.", "Our own script averages the atoms' charges, and gives any maximum of the density on a bond between two like atoms of a non-metal or metalloid to those atoms.", "The values leave out spin–orbit coupling.", "The remaining notes are on the crystal's structure and ground state.", "The gap in r²SCAN is typically 20 to 30% too narrow, by our tests."], "values": {"mean_charges_e": {"Na": 0.91, "Ba": 1.6, "Y": 2.23, "W": 3.17, "O": -1.32}, "mean_basin_volumes_Å3": {"Na": 10.0, "Ba": 22.5, "Y": 11.9, "W": 8.5, "O": 15.0}}, "structure": {"cell": {"a": 8.3}, "sites": [["Na", "4a", 0, 0, 0], ["Ba", "4b", 0.5, 0.5, 0.5], ["Y", "4c", 0.25, 0.25, 0.25], ["W", "4d", 0.75, 0.75, 0.75], ["O", "24g", 0.5186, 0.25, 0.25]], "relaxed_in": "r²SCAN", "starting_structure": "a calculated one from the Materials Project"}, "ground_state": {"method": "r²SCAN", "program": "our DFT code", "energy_above_hull_meV_per_atom": 44, "magnetic_order": "none"}, "run_times": {"this_property": ["Our DFT code, r²SCAN single point with Bader charges (10 atoms, 7×7×7 k-mesh): 7 s on 4 vCPUs (AMD EPYC)."]}}